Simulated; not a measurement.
{"formula": "BaMgRu2Ge2", "space_group": "P4mm", "property": "relaxed structure and formation energy", "method": {"name": "r²SCAN", "program": "dft", "known_error": "On alloys and other crystals with few anions or none in our tests, it missed measured formation enthalpies by 0.05 eV per atom and volumes by 1.5% on average. Its competing phases and elements may have used any of our builds. Put on one zero, their energies agreed within 0.13 meV per atom in nine of ten, but about one magnetic run in fifty ended in another state."}, "notes": ["A learned potential took the relaxation's first steps, and DFT finished it. No distortion of lower symmetry was looked for, except any that an order of spins or orbitals brings, so the crystal may be unstable against one.", "The hull is built from a list of measured and predicted phases of these elements, in the same method. Most of those were relaxed by a learned potential and then loosely by DFT, which in a few left the potential's cell as it was.", "In our tests the cohesive energies of 22 transition metals missed by 0.4 eV per atom on average, and a compound carries its elements' errors in proportion.", "The states at the Fermi level are averaged over about 0.1 eV.", "A label such as Ge1 counts that element's sites, in the structure's order.", "Our list of phases has no other structure of this formula, so none was compared."], "values": {"formation_energy_eV_per_atom": -0.413, "energy_above_hull_meV_per_atom": 69, "cohesive_energy_eV_per_atom": 4.43, "band_gap_eV": 0.0, "states_at_fermi_level_per_eV_per_atom": 0.51, "unenhanced_sommerfeld_coefficient_mJ_per_K2_per_mol_of_atoms": 1.2, "density_g_per_cm3": 6.4, "volume_Å3_per_atom": 22.03, "magnetic_order": "none", "dimensions_of_bonding": 3, "is_polar": true, "nearest_neighbours_Å": {"Ru–Ge": 2.41, "Mg–Ru": 2.78, "Ba–Ge": 3.34}, "neighbours": {"Ba": "6 Ge (1 at 3.34, 4 at 3.36 and 1 at 3.65 Å), 4 Ru at 3.40 Å and 4 Mg at 4.06 Å", "Mg": "4 Ru at 2.78 Å, 5 Ge (1 at 2.98 and 4 at 3.15 Å) and 4 Ba at 4.06 Å [1 more Ge at 4.01 Å]", "Ru": "4 Ge (2 at 2.41 and 2 at 2.51 Å), 2 Mg at 2.78 Å, 4 Ru at 3.08 Å and 2 Ba at 3.40 Å", "Ge1": "4 Ru at 2.41 Å, 4 Mg at 3.15 Å and 1 Ba at 3.34 Å [1 more Ba at 3.65 Å]", "Ge2": "4 Ru at 2.51 Å, 1 Mg at 2.98 Å and 4 Ba at 3.36 Å"}, "shortest_distances_of_other_pairs_Å": {"Ge–Ge": 3.83}, "lowest_mixture_of_other_formulas": [{"formula": "BaRu2Ge2", "space_group": "Fddd", "share_of_atoms": 0.595, "formation_energy_eV_per_atom": -0.538, "structure_is_from": "the Materials Project"}, {"formula": "BaMgGe", "space_group": "P4/nmm", "share_of_atoms": 0.143, "formation_energy_eV_per_atom": -0.643, "structure_is_from": "the Materials Project"}, {"formula": "MgRuGe", "space_group": "P4/nmm", "share_of_atoms": 0.143, "formation_energy_eV_per_atom": -0.371, "structure_is_from": "OQMD"}, {"formula": "Mg3Ru2", "space_group": "P4_132", "share_of_atoms": 0.119, "formation_energy_eV_per_atom": -0.138, "structure_is_from": "the Materials Project"}], "energy_above_that_mixture_meV_per_atom": 69}, "structure": {"cell": {"a": 4.349, "c": 6.988}, "sites": [["Ba", "1a", 0, 0, 0], ["Mg", "1b", 0.5, 0.5, 0.379], ["Ru", "2c", 0.5, 0, 0.6268], ["Ge", "1a", 0, 0, 0.4778], ["Ge", "1b", 0.5, 0.5, 0.8053]], "relaxed_in": "r²SCAN", "before_relaxation": {"source": "a calculated one from the Open Quantum Materials Database", "space_group": "P4mm", "cell": {"a": 4.381, "c": 6.932}, "sites": [["Ba", "1a", 0, 0, 0], ["Mg", "1b", 0.5, 0.5, 0.3656], ["Ru", "2c", 0.5, 0, 0.6242], ["Ge", "1a", 0, 0, 0.4744], ["Ge", "1b", 0.5, 0.5, 0.8067]]}}, "notes_on_the_results": {"notes": ["The formation energy is relative to bcc Ba, hcp Mg, hcp Ru and diamond Ge.", "No lower state came from starting with parallel or opposed spins."]}, "run_times": {"relaxation_and_ground_state": ["The learned potential PET-MAD, first guess at the structure, which DFT may not use (6 atoms): 12 s on 4 vCPUs (AMD EPYC).", "r²SCAN single point, 10 runs: from 9 s (6 atoms, 256 k-points, light settings) to 34 s (12 atoms, 128 k-points, spin-polarised, light settings) on 4 vCPUs (AMD EPYC), summing to 3.5 min.", "r²SCAN single point (12 atoms, 128 k-points, spin-polarised, light settings): 10 s on 16 vCPUs (AMD EPYC).", "r²SCAN relaxation (6 atoms, 294 k-points, 6 steps): 23 s on 4 vCPUs (AMD EPYC).", "r²SCAN single point with band energies (6 atoms, 384 k-points, bands at 160 k-points): 21 s on 4 vCPUs (AMD EPYC).", "Together these used 21 vCPU-minutes."]}}